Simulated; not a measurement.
{"formula": "CuCr2Te4", "space_group": "Fd-3m", "property": "plasma frequency and Fermi velocity", "method": {"name": "r²SCAN+rVV10", "program": "The DFT code and BoltzTraP2 26.3.1", "known_error": "In our tests on 28 metals, its plasma frequencies missed the measured ones by 13% in the median and were mostly too high, most of all in the magnets Fe and FeSn, at 1.7 and 2.6 times the measured."}, "notes": ["BoltzTraP2 interpolated the bands from 35 irreducible k-points. The sums over the Fermi surface are at 300 K, without spin–orbit coupling. The plasma frequency is Drude's, unscreened. All electrons are taken to have one mean free path λ, which isn't calculated. Correlations that make electrons heavier are left out.", "These are the figures of the magnetic order that is given, and can change much with that order.", "The remaining notes are on the crystal's structure and ground state.", "r²SCAN+rVV10 can give a metal moments that are too large, or that the real one lacks, and can choose the wrong order."], "values": {"plasma_frequency_eV": 2.58, "rms_fermi_velocity_1e5_m_per_s": 4.33, "resistivity_times_mean_free_path_1e-16_ohm_m2": 35.3, "spin_polarisation_of_current_percent": 0}, "structure": {"origin_choice": 2, "cell": {"a": 11.141}, "sites": [["Cu", "8a", 0.125, 0.125, 0.125], ["Cr", "16d", 0.5, 0.5, 0.5], ["Te", "32e", 0.2562, 0.2562, 0.2562]], "relaxed_in": "r²SCAN+rVV10", "starting_structure": "a calculated one from the Materials Project"}, "ground_state": {"method": "r²SCAN+rVV10", "program": "dft", "energy_above_hull_meV_per_atom": 0, "magnetic_order": "ferromagnetic"}, "notes_on_the_results": {"notes": ["The mean plasma frequency is 1.82 eV for the majority spin and 1.83 eV for the minority spin, which add in squares. In these sums the two spins have 0.23 and 0.10 states per eV and atom, with root-mean-square velocities of 3.65 and 5.58 × 10⁵ m/s. With one relaxation time, the current's spin polarisation is 0%."]}, "run_times": {"this_property": ["r²SCAN+rVV10 single point with band energies, 3 runs (14 atoms, 8×8×8 k-mesh, spin-polarised): from 17 s (bands at 16 k-points) to 61 s (bands at 320 k-points) on 16 vCPUs (AMD EPYC), summing to 98 s.", "BoltzTraP2, band interpolation and Boltzmann transport, 2 runs (14 atoms, 7 bands): 5 s (16 irreducible k-points) and 5 s (35 irreducible k-points) on 4 vCPUs (AMD EPYC).", "Together these used 27 vCPU-minutes."]}}